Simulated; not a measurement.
{"formula": "Na3EuF7", "space_group": "Cm", "property": "Bader charges", "method": {"name": "r²SCAN, with Bader's analysis of the density", "program": "our DFT code", "known_error": "In our tests on over 100 crystals, our DFT code's and VASP's mean charges of an element differed by 0.01 e in the median, and by about 0.3 e at most, in perchlorates, where our DFT code's match a calculation with all the electrons."}, "notes": ["Sites are numbered by element in the order of the structure's list, and are given only where an element's atoms differ by 0.05 e or more.", "A Bader charge is not an oxidation state: in a salt it's usually smaller, and in an alloy it also counts how the atoms share the space.", "Our own script averages the atoms' charges, and gives any maximum of the density on a bond between two like atoms of a non-metal or metalloid to those atoms.", "The remaining notes are on the crystal's structure and ground state.", "r²SCAN puts Eu's filled 4f levels too high, which narrows the gap of a compound of divalent Eu or closes it, and its volume can be 5% too small. It also binds trivalent Eu too weakly, by about 0.6 eV for each Eu atom beyond its usual error, in our test against measurement.", "Beside the open 4f shell of trivalent Ce, Eu or Yb, the gap in r²SCAN usually opens at the 4f levels, and was 4 to 8 times too narrow in our tests on five oxides.", "r²SCAN can choose the wrong magnetic order, or give one to a crystal that really has none."], "caution": "The crystal's structure or ground state is in some doubt; see the notes after the results.", "values": {"mean_charges_e": {"Na": 0.91, "Eu": 2.44, "F": -0.74}, "charges_of_unlike_sites_e": {"F1": -0.8, "F2": -0.79, "F3": -0.78, "F4": -0.7, "F5": -0.71}, "mean_basin_volumes_Å3": {"Na": 8.5, "Eu": 13.7, "F": 16.4}}, "structure": {"cell": {"a": 7.928, "b": 7.501, "c": 6.59, "beta": 126.41}, "sites": [["Na", "2a", 0, 0, 0], ["Na", "4b", -0.0012, 0.2703, 0.5399], ["Eu", "2a", 0.4558, 0, 0.002], ["F", "2a", 0.1017, 0, 0.7411], ["F", "2a", 0.3577, 0, 0.2623], ["F", "2a", 0.6676, 0, 0.89], ["F", "4b", 0.1235, 0.2831, 0.2622], ["F", "4b", 0.3556, 0.2331, 0.761]], "relaxed_in": "r²SCAN", "starting_structure": "a calculated one from the Alexandria database"}, "ground_state": {"method": "r²SCAN", "program": "our DFT code", "energy_above_hull_meV_per_atom": 34, "magnetic_order": "ferromagnetic"}, "notes_on_the_results": {"notes": ["The basins leave out 3% of the cell, where the density is under 0.001 electrons per bohr³.", "The remaining notes are on the crystal's structure and ground state.", "Its Eu has a moment of about 6 μB, which marks it as trivalent, or nearly so. The real trivalent ion has no moment in its ground state, since its orbital moment, which is left out here, cancels its spin. r²SCAN also puts its one empty majority-spin 4f level at or just above the Fermi level, which closes any real gap or makes it far too narrow."]}, "run_times": {"this_property": ["Our DFT code, r²SCAN single point with Bader charges (11 atoms, 384 k-points, spin-polarised): 90 s on 16 vCPUs (Intel Xeon)."]}}